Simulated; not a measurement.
{"formula": "Li3Au3In2", "space_group": "R3m", "property": "relaxed structure and formation energy", "method": {"name": "r²SCAN", "program": "dft", "known_error": "On alloys and other crystals with few anions or none in our tests, it missed measured formation enthalpies by 0.05 eV per atom and volumes by 1.5% on average. Its competing phases and elements may have used any of our builds. Put on one zero, their energies agreed within 0.13 meV per atom in nine of ten, but about one magnetic run in fifty ended in another state."}, "notes": ["A learned potential took the relaxation's first steps, and DFT finished it. No distortion of lower symmetry was looked for, except any that an order of spins or orbitals brings, so the crystal may be unstable against one.", "The values with spin–orbit coupling rest on a further run, with no atom moved. All the others leave it out.", "The hull is built from a list of measured and predicted phases of these elements, in the same method. Most of those were relaxed by a learned potential and then loosely by DFT, which in a few left the potential's cell as it was.", "In our tests the cohesive energies of 22 transition metals missed by 0.4 eV per atom on average, and a compound carries its elements' errors in proportion.", "The states at the Fermi level are averaged over about 0.1 eV.", "A label such as Li1 counts that element's sites, in the structure's order.", "The formation energy is relative to bcc Li, fcc Au and tetragonal In.", "Our list of phases has no other structure of this formula, so none was compared."], "structure": {"cell": {"a": 4.606, "c": 22.724}, "sites": [["Li", "3a", 0, 0, 0], ["Li", "3a", 0, 0, 0.1296], ["Li", "3a", 0, 0, 0.5067], ["Au", "3a", 0, 0, 0.3842], ["Au", "3a", 0, 0, 0.6281], ["Au", "3a", 0, 0, 0.8727], ["In", "3a", 0, 0, 0.2564], ["In", "3a", 0, 0, 0.751]], "relaxed_in": "r²SCAN", "before_relaxation": {"source": "a calculated one from the Alexandria database", "space_group": "R3m", "cell": {"a": 4.655, "c": 22.983}, "sites": [["Li", "3a", 0, 0, 0], ["Li", "3a", 0, 0, 0.1298], ["Li", "3a", 0, 0, 0.5079], ["Au", "3a", 0, 0, 0.3851], ["Au", "3a", 0, 0, 0.6302], ["Au", "3a", 0, 0, 0.8727], ["In", "3a", 0, 0, 0.2569], ["In", "3a", 0, 0, 0.7522]]}}, "values": {"formation_energy_eV_per_atom": -0.489, "energy_above_hull_meV_per_atom": 11, "cohesive_energy_eV_per_atom": 2.96, "band_gap_eV": 0.0, "states_at_fermi_level_per_eV_per_atom": 0.27, "unenhanced_sommerfeld_coefficient_mJ_per_K2_per_mol_of_atoms": 0.63, "density_g_per_cm3": 10.04, "volume_Å3_per_atom": 17.4, "magnetic_order": "none", "formation_energy_with_spin_orbit_eV_per_atom": -0.492, "band_gap_with_spin_orbit_eV": 0.0, "states_at_fermi_level_with_spin_orbit_per_eV_per_atom": 0.27, "dimensions_of_bonding": 3, "is_polar": true, "nearest_neighbours_Å": {"Au–In": 2.76, "Li–Au": 2.76, "Li–Li": 2.84}, "neighbours": {"Li1": "7 Au (3 at 2.80, 1 at 2.89 and 3 at 2.90 Å), 1 Li at 2.95 Å and 6 In (3 at 3.18 and 3 at 3.28 Å)", "Li2": "4 Li (3 at 2.84 and 1 at 2.95 Å), 4 In (3 at 2.85 and 1 at 2.88 Å) and 6 Au (3 at 3.18 and 3 at 3.21 Å)", "Li3": "5 Au (4 at 2.76 and 1 at 2.78 Å), 3 Li at 2.84 Å and 6 In (3 at 3.26 and 3 at 3.34 Å)", "Au1": "4 In (3 at 2.77 and 1 at 2.90 Å) and 7 Li (1 at 2.78, 3 at 2.90 and 3 at 3.21 Å)", "Au2": "4 Li (1 at 2.76 and 3 at 2.80 Å) and 4 In (1 at 2.79 and 3 at 2.80 Å)", "Au3": "7 Li (3 at 2.76, 1 at 2.89 and 3 at 3.18 Å) and 4 In (1 at 2.76 and 3 at 2.90 Å)", "In1": "7 Au (3 at 2.80 and 4 at 2.90 Å) and 7 Li (1 at 2.88, 3 at 3.18 and 3 at 3.26 Å)", "In2": "5 Au (1 at 2.76, 3 at 2.77 and 1 at 2.79 Å) and 9 Li (3 at 2.85, 3 at 3.28 and 3 at 3.34 Å)"}, "shortest_distances_of_other_pairs_Å": {"Au–Au": 3.34}, "lowest_mixture_of_other_formulas": [{"formula": "LiAuIn", "space_group": "P6_3/mmc", "share_of_atoms": 0.75, "formation_energy_eV_per_atom": -0.489, "structure_is_from": "Alexandria"}, {"formula": "LiAu", "space_group": "Pm-3m", "share_of_atoms": 0.25, "formation_energy_eV_per_atom": -0.531, "structure_is_from": "the Materials Project"}], "energy_above_that_mixture_meV_per_atom": 11}, "notes_on_the_results": {"notes": ["The relaxed crystal is itself among the listed phases, one from Alexandria.", "No lower state came from starting with parallel spins."]}, "run_times": {"relaxation_and_ground_state": ["The learned potential PET-MAD, first guess at the structure, which DFT may not use (8 atoms): 17 s on 4 vCPUs (AMD EPYC).", "r²SCAN single point, 5 runs (8 atoms): from 13 s (64 k-points, spin-polarised) to 27 s (784 k-points) on 4 vCPUs (Intel Xeon), summing to 89 s.", "r²SCAN relaxation (8 atoms, 256 k-points, 5 steps): 28 s on 4 vCPUs (Intel Xeon).", "r²SCAN single point with band energies (8 atoms, 392 k-points, bands at 154 k-points): 44 s on 4 vCPUs (Intel Xeon).", "r²SCAN single point with density of states (8 atoms, 196 k-points, 1,568-point k-mesh for the density of states): 24 s on 4 vCPUs (Intel Xeon).", "r²SCAN+SOC single point with density of states (8 atoms, 196 k-points, 1,568-point k-mesh for the density of states): 18 s on 16 vCPUs (AMD EPYC).", "Together these used 18 vCPU-minutes."]}}